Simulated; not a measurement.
{"formula": "NaLi8NSe3", "space_group": "Pm-3m", "property": "electric field gradients and quadrupole couplings", "method": {"name": "r²SCAN", "program": "dft", "known_error": "In our tests on 74 crystals, 83 quadrupole couplings of various elements lay typically 10% from the measured ones, and within 25% four times in five, though small ones can be far off."}, "notes": ["The gradients are for atoms at rest. Vzz is the tensor's principal value of largest size. A coupling is the size of eQVzz/h, for the isotope's tabulated quadrupole moment Q (Stone, IAEA, INDC(NDS)-0833, 2021).", "The remaining notes are on the crystal's structure and ground state.", "The gap in r²SCAN is typically 20 to 30% too narrow, by our tests."], "structure": {"cell": {"a": 5.796}, "sites": [["Na", "1a", 0, 0, 0], ["Li", "8g", 0.2898, 0.2898, 0.2898], ["N", "1b", 0.5, 0.5, 0.5], ["Se", "3d", 0.5, 0, 0]], "relaxed_in": "r²SCAN", "starting_structure": "a calculated one, made by putting other elements into a structure from the Materials Project or the Crystallography Open Database and relaxing it with the learned potential PET-OMat"}, "values": {"sites": {"Na": {"Vzz_1e21_V_per_m2": 0.0}, "Li": {"Vzz_1e21_V_per_m2": -0.29, "asymmetry": 0.0, "Vzz_axis": "along ⟨111⟩ (towards a neighbouring N)", "isotope": "7Li", "quadrupole_coupling_size_MHz": 0.276, "highest_NQR_line_MHz": 0.138}, "N": {"Vzz_1e21_V_per_m2": 0.0}, "Se": {"Vzz_1e21_V_per_m2": -3.6, "asymmetry": 0.0}}}, "ground_state": {"method": "r²SCAN", "program": "dft", "energy_above_hull_meV_per_atom": 16, "magnetic_order": "none"}, "notes_on_the_results": {"notes": ["Among the atoms of Li, Vzz lies along 4 different directions."]}, "run_times": {"this_property": ["r²SCAN single point with electric field gradients (13 atoms, 256 k-points): 8 s on 4 vCPUs (Intel Xeon)."]}}